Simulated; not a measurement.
{"formula": "Ag3Ga", "space_group": "P-6m2", "property": "orbital make-up of the electronic states", "method": {"name": "r²SCAN, with Löwdin's projections of the states", "program": "our DFT code", "known_error": "In our tests on 61 crystals, our DFT code and VASP agreed within 0.05 eV on a centre and 1 point on a share nine times in ten, but another choice of orbitals often changes a share by 10 to 60% of itself, and typically moves a centre by 0.1 eV, or by 0.3 for an early metal's d and 0.7 for a metal's p."}, "notes": ["Our DFT code projects the states on free atoms' orbitals, made orthogonal by Löwdin's method, and our own script averages over energy, so counts and shares are approximate.", "A shell's centre is the mean energy of the middle 80% of its filled states, over all its element's atoms, and its marks are the means around their 10% and 90% points. Its count includes its share of the bonds, so a formally empty shell has one too.", "Energies are from the Fermi level, and states are counted down to −12 eV, or −17 for Ga 4s and Ga 4p. A shell may have gaps between its marks, so its centre is a mean and needn't be a level. Weight in a distant band can pull a mark far out, and the centre too.", "Densities of states are of both spins, and are converged to about 5%, except beside narrow peaks and in dips. Those at the Fermi level are averaged over about 0.1 eV, so beside a steep edge they take in its tail."], "caution": "Some of these results are doubtful; see the notes after them.", "values": {"filled_shells": {"Ag 4d": {"electrons_per_atom": 9.8, "centre_eV": -4.95, "lower_mark_eV": -6.3, "upper_mark_eV": -3.6}, "Ga 4s": {"electrons_per_atom": 1.3, "centre_eV": -6.12, "lower_mark_eV": -10.1, "upper_mark_eV": -1.4}, "Ga 4p": {"electrons_per_atom": 2.3, "centre_eV": -4.08, "lower_mark_eV": -8.6, "upper_mark_eV": -0.6}}, "states_at_the_fermi_level_per_eV_per_atom": 0.23, "mean_states_per_eV_per_atom_in_ranges_from_the_fermi_level": {"−1.5 to 0 eV": 0.26, "−0.3 to 0 eV": 0.22, "0 to 0.3 eV": 0.24, "0 to 1.5 eV": 0.27}, "shares_at_the_fermi_level_percent": {"Ga 4p": 35, "Ag 4d": 13, "Ga 4s": 7, "the rest": 45}, "states_at_the_fermi_level_per_eV_per_atom_of_its_element": {"Ag 4d": 0.041, "Ga 4s": 0.068, "Ga 4p": 0.32}}, "structure": {"cell": {"a": 2.93, "c": 9.162}, "sites": [["Ag", "1a", 0, 0, 0], ["Ag", "2h", "1/3", "2/3", 0.2579], ["Ga", "1b", 0, 0, 0.5]], "relaxed_in": "r²SCAN", "starting_structure": "a calculated one from the Materials Project"}, "ground_state": {"method": "r²SCAN", "program": "our DFT code", "energy_above_hull_meV_per_atom": 23, "magnetic_order": "none"}, "notes_on_the_results": {"notes": ["Within 1.5 eV of the Fermi level the density of states, per eV and atom and averaged over about 0.1 eV, is highest (0.31) at −0.95 eV. Within 1.5 eV of the Fermi level it is lowest (0.22) at −0.10 eV.", "The rest of the states lies in shells that aren't named, such as most elements' outer s, or in no orbital, as between the atoms. At the Fermi level it is so large that the named shells are a poor description. Most metals' empty p shells aren't projected on, so their neighbours' counts and shares take in part of that weight.", "The remaining notes are on the crystal's structure and ground state.", "Another structure of this formula, one built by analogy with a form of Ag₃Al, in space group R3, lies 23 meV per atom below the crystal."]}, "run_times": {"this_property": ["Our DFT code, r²SCAN single point with density of states (4 atoms, 784 k-points, 4,732-point k-mesh for the density of states): 43 s on 4 vCPUs (Intel Xeon)."]}}